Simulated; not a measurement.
{"formula": "MgCrO3", "space_group": "Pnma", "property": "magnetic ground state among collinear orders", "method": {"name": "r²SCAN+U (U = 1 eV on Cr)", "program": "dft", "known_error": "On oxides and halides with a U in our tests, it told rightly whether a magnet has a net moment or is an antiferromagnet in 158 of 184, missed measured ordered moments by 0.3 μB on average, and gave an order to 10 of 11 that really have none. Its competing phases and elements may have used any of our builds. Put on one zero, their energies agreed within 0.13 meV per atom in nine of ten, but about one magnetic run in fifty ended in another state."}, "notes": ["The moments are spins alone, and a site's is that within a sphere whose radius is about 0.4 of its atom's shortest bond.", "A label such as O2 counts that element's sites, in the structure's order."], "caution": "Some of these results are doubtful; see the notes after them.", "structure": {"cell": {"a": 5.127, "b": 7.286, "c": 4.963}, "sites": [["Mg", "4c", 0.0583, 0.25, 0.4915], ["Cr", "4a", 0, 0, 0], ["O", "4c", 0.4444, 0.25, 0.6218], ["O", "8d", 0.1906, 0.5637, 0.6789]], "relaxed_in": "r²SCAN+U (U = 1 eV on Cr)", "starting_structure": "a calculated one from the Materials Project"}, "values": {"magnetic_order": "ferromagnetic", "kind_of_order_is_decided_in_this_method": true, "net_moment_μB_per_formula_unit": 2.0, "magnetisation_T": 0.5, "site_moments_μB": {"Cr": 1.79, "O2": -0.08}, "list_of_orders": [{"order": "parallel spins", "energy_meV_per_magnetic_atom": 0}, {"order": "spins opposed in none of the Cr–Cr pairs at 3.57 Å, half at 3.64 Å and none at 4.96 Å", "energy_meV_per_magnetic_atom": 6.2}, {"order": "spins opposed in none of the Cr–Cr pairs at 3.57 Å, all at 3.64 Å and none at 4.96 Å", "energy_meV_per_magnetic_atom": 7.9}, {"order": "spins opposed in half of the Cr–Cr pairs at 3.57 Å, half at 3.64 Å and all at 4.96 Å", "energy_meV_per_magnetic_atom": 34}, {"order": "spins opposed in all of the Cr–Cr pairs at 3.57 Å, all at 3.64 Å and none at 4.96 Å", "energy_meV_per_magnetic_atom": 64}]}, "ground_state": {"method": "r²SCAN+U", "program": "dft", "energy_above_hull_meV_per_atom": 118}, "notes_on_the_results": {"notes": ["By their coarse meshes of k-points, the list's energies can be several meV off.", "Another structure of this formula, one built by analogy with a form of MgMnO₃, in space group P-1, lies 49 meV per atom below the crystal.", "This is the lowest state found from 22 collinear starts. The list's distances and energies, per Cr, are from rougher runs with fewer k-points, on the structure relaxed from parallel spins. With the two compared states relaxed and with the full k-points, the best other state of short period (spins opposed in none of the pairs at 3.57 Å, all at 3.64 Å and none at 4.96 Å) lies 5.6 meV per Cr higher. An order that turns over less often, as with two layers up and two down, or unevenly, as with one spin in four, lies closer to parallel spins, at +5.1 meV per Cr with the full k-points, but isn't counted as the best other state. The list leaves out further states, from +36 up.", "The electrons with a U may settle in several states, and this is the lowest that a search found in this cell.", "In our tests on oxides of tetravalent or pentavalent Cr, so narrow a gap in r²SCAN with a U was typically a quarter of HSE06's. So it may be several times too narrow, though the only one that we could set against measurement was too wide."]}}